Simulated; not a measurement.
{"formula": "BAsO4", "space_group": "I-4", "property": "point defect", "of": {"defect": "Fe on As's site"}, "method": {"name": "HSE06 supercell at one k-point, with the atoms held where r²SCAN left them after a search in PBEsol, and corrected for its size", "program": "VASP 6.6.1, with our DFT code for the band gap and the permittivities, and pydefect 0.10.1 for the correction", "known_error": "Twelve levels of V to Ni in five semiconductors, none an oxide or halide, lay 0.2 eV too near the valence band on average and up to 0.75."}, "notes": ["Charges from +3 to −4 were calculated, in a supercell of 78 atoms whose images lie 10.0 Å apart. There, at one mean-value k-point, away from Γ, VASP relaxed 43 defect structures with PBEsol, and then, with r²SCAN, the best at each charge that the defect held. A relaxation stops, often at its first step in the second functional, once it is predicted to gain under 4 meV more in the first or 8 meV in the second, and that gain is counted. One that runs out of steps may have up to 50 meV left. The size correction (after Kumagai and Oba) uses a static permittivity of 5.1 to 6.0 by axis.", "Only the nearest neighbours are listed, so longer bonds may be left out.", "The remaining notes are on the crystal's structure and ground state.", "The gap in r²SCAN is typically 20 to 30% too narrow, by our tests."], "caution": "Some of these results are doubtful; see the notes after them.", "structure": {"cell": {"a": 4.486, "c": 6.813}, "sites": [["B", "2a", 0, 0, 0], ["As", "2c", 0, 0.5, 0.25], ["O", "8g", 0.1579, 0.2246, 0.1175]], "relaxed_in": "r²SCAN", "starting_structure": "a measured one from the Crystallography Open Database"}, "values": {"host_band_gap_eV": 6.86, "stable_charges": [1, 0, -1, -2, -4], "further_charges_may_be_stable": true, "transition_levels": [{"charges": "+1/0", "above_valence_band_eV": 1.41, "below_conduction_band_eV": 5.45}, {"charges": "0/-1", "above_valence_band_eV": 2.57, "below_conduction_band_eV": 4.29}, {"charges": "-1/-2", "above_valence_band_eV": 3.89, "below_conduction_band_eV": 2.97}, {"charges": "-2/-4", "above_valence_band_eV": 6.33, "below_conduction_band_eV": 0.53}]}, "ground_state": {"method": "r²SCAN", "program": "our DFT code", "energy_above_hull_meV_per_atom": 0, "magnetic_order": "none"}, "notes_on_the_results": {"notes": ["VASP then ran HSE06 on nine of the defect's structures and on the perfect cell, with the atoms held. Those are the states that were stable in r²SCAN or might become so, with any other spin that lay lowest in PBEsol but that neither of the two could hold, and the hybrid hasn't tested any other charge. The valence-band top is the perfect cell's highest level, moved by r²SCAN's step from its k-point to the true top, and the gap of 6.9 eV is HSE06's by our DFT code.", "As the Fermi level rises through the gap, the defect's charge goes from +1 to 0, then −1, then −2, then −4. (+1/0) lies 1.41 eV above the valence-band top and 5.45 eV below the conduction-band bottom. (0/−1) lies 2.57 eV above the valence-band top and 4.29 eV below the conduction-band bottom. (−1/−2) lies 3.89 eV above the valence-band top and 2.97 eV below the conduction-band bottom. (−2/−4) lies 6.33 eV above the valence-band top and 0.53 eV below the conduction-band bottom. It takes more than one electron at once (negative U), and there the charge −3 lies 1.40 eV higher.", "Counting from the valence-band top, the study from r²SCAN's energies, in the same gap, has (+2/+1) at 0.20 eV; (+1/0) at 2.08 eV; (0/−1) at 3.18 eV; (−1/−2) at 4.53 eV; (−2/−4) at 6.26 eV.", "At a charge of −4, with five unpaired electrons and 87% of the atoms' spin on one Fe, it has 4 O at 1.86 Å, where As had 4 O at 1.69 Å, and one O atom has moved 1.2 Å towards the defect's site. At a charge of −2, with five unpaired electrons and 87% of the atoms' spin on one Fe, it has 4 O at 1.87 Å, where As had 4 O at 1.69 Å. At a charge of −1, with four unpaired electrons and 88% of the atoms' spin on one Fe, it has 4 O at 1.79 Å, where As had 4 O at 1.69 Å. At a charge of 0, with three unpaired electrons and 87% of the atoms' spin on one Fe, it has 4 O at 1.72 Å, where As had 4 O at 1.69 Å. At a charge of +1, with two unpaired electrons and 90% of the atoms' spin on one Fe, it has 4 O at 1.67 Å, where As had 4 O at 1.69 Å.", "At a charge of +3 the run of a structure that isn't among the stable ones in r²SCAN didn't finish soundly, and is left out.", "Where Fe has a partly filled d or f shell, its levels are less sure, since its structures and spins come from semilocal functionals, and a hybrid too can misplace such a shell. At a charge of +3 a state with two unpaired electrons lay lowest in PBEsol, but had some of its charge in a band. So the one that was kept, with no unpaired electrons, may be an excited state, and that charge more stable than it seems.", "In r²SCAN another spin lay about as low at a charge of 0. The hybrid may not have been run with that spin, so such a charge may be more stable than it seems here.", "In the study in r²SCAN, the last electron at a charge of −4 is bound hardly more deeply, if at all, than one that traps itself in the perfect crystal, which gains 1.21 eV with its self-interaction avoided. So it may belong or pass to the host, and that charge may not be stable. HSE06 often makes so wide a gap too narrow, by a few tenths of an eV or, in the widest, by over 2 eV, so levels may lie further from one edge or both than is given, and one just inside the true gap may be missed.", "The remaining notes are on the crystal's structure and ground state.", "An estimate puts this formula's other structure higher. It rests on a stored DFT result in our DFT code's r²SCAN+rVV10, shifted by a fit to the scale of our DFT code's r²SCAN. Only the shift depends on a structure that a learned potential relaxed."]}, "run_times": {"this_property": ["Our DFT code, r²SCAN single point (6 atoms, 5×5×5 k-mesh): 4 s on 4 vCPUs (Intel Xeon 6975P-C).", "Our DFT code, HSE06 single point with band energies (6 atoms, 75 k-points, bands at 2 k-points): 12 s on 16 vCPUs (Intel Xeon).", "Our DFT code, r²SCAN single point with band energies (6 atoms, 7×7×7 k-mesh, bands at 4 k-points): 6 s on 4 vCPUs (Intel Xeon).", "Our DFT code, r²SCAN DFPT Γ-point phonons, permittivity and Born charges with their ground state (6 atoms, 5×5×5 k-mesh, further k-points of its own for the field's response): 17 s on 4 vCPUs (AMD EPYC).", "pydefect, finite-size charge corrections, 53 runs: 2 to 3 s each on 4 vCPUs, summing to 2.0 min.", "Its runs, timed or not, include those on the perfect crystal, and the semilocal search for the defect's structures."]}}